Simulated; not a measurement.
{"material": "amorphous Ge₄₀Te₆₀", "family": "selector and phase-change alloys", "design": {"base": "Ge", "second": "Te", "second_percent": 60, "third": null, "third_percent": 0, "fourth": null, "fourth_percent": 0}, "nominal_atomic_percent": {"Ge": 40.0, "Te": 60.0}, "method": "One cell of this glass, which learned potentials quenched from the melt and DFT then relaxed. One cell's values scatter about the glass's. The melts were cooled under a load, which was chosen to bring six trial glasses near their measured densities. So fast a quench leaves more disorder than a real glass has, and the composition may really crystallise or unmix. VASP then calculated the cells in r²SCAN+rVV10 at one k-point, without spin. A learned potential proposes how the ions follow a strain or a field, and directions in which it slides are pinned. That can leave one cell's modulus a fifth too high. The moduli are Voigt's averages, an upper bound. Neighbours are counted within 0.4 Å of the sum of their covalent radii but not across four-membered rings, and their means are over the atoms. The mean bond length averages each kind of bond's median. The formation energy is from the elements' crystals and molecules, with no correction. The electrons' responses are plain r²SCAN's. The spectrum is of independent electrons on a finer mesh, with the empty bands raised by HSE06's shift. Tauc's line is fitted where α is 100,000 to 400,000 per cm. The index is at 1550 nm, from that spectrum alone. The index leaves out the defects' absorption, below the Tauc gap or under 0.25 eV in r²SCAN. A nearly gapless cell's index can be a fifth from the others'.", "check_against_measurements": {"summary": "Against measurements on chalcogenide films and glasses, this method's mean error, and its root-mean-square error in a change, were: density 3% low and 4% (32 cases, and 1 with no value); Young's modulus 14% low and 20% (32 cases); index 7% high and 11% (18 cases); dielectric constant κ 4% high and 24% (8 cases, and 2 with no value); Tauc gap 22% low and 29% (27 cases). Over amorphous materials of all sorts, they were 1% high and 2% for 50 bond lengths, and 1% high and 13% for 53 coordination numbers. Between like materials the Tauc gap did no better than predicting no change. There were too few cases to judge dielectric constant κ. No formation energy or thermal conductivity was compared.", "properties": {"density": {"bar": "met", "least_change_taken_as_resolved": "10%"}, "Young's modulus": {"bar": "missed, with an error in a change of 20%, against a bar of 13% and 44% for predicting no change", "least_change_taken_as_resolved": "22%"}, "refractive index": {"bar": "missed, with an error in a change of 11%, against a bar of 3.5% and 22% for predicting no change", "least_change_taken_as_resolved": "13%"}, "mean bond length": {"bar": "missed, with an error in a change of 2.7% among films, against a bar of 2% and 22% for predicting no change", "least_change_taken_as_resolved": "4%"}, "mean coordination number": {"bar": "missed, with an error in a change of 13% (15% among films), against a bar of 10% and 69% for predicting no change", "least_change_taken_as_resolved": "17%"}}, "failed": {"Tauc gap, between like materials": "an error in a change of 29%, against a bar of 9% and 24% for predicting no change"}}, "atoms_in_the_cell": {"Ge": 40, "Te": 60}, "density_g_per_cm3": 5.562, "youngs_modulus_gpa": 24.613, "mean_coordination": 2.9, "mean_bond_length_angstrom": 2.731, "formation_energy_ev_per_atom": 0.057, "refractive_index": 4.767, "bulk_modulus_gpa": 18.272, "shear_modulus_gpa": 9.648, "hse06_gap_between_levels_at_gamma_ev": 0.426, "failures": ["It gave no response to a field. Its gap in r²SCAN is under 0.25 eV, which is too narrow for a finite field."], "structure_from_the_learned_potential": {"cubic_cell_side_angstrom": 14.617, "positions_angstrom": {"Ge": [[11.43, 7.492, 14.068], [14.475, 0.249, 2.172], [2.96, 1.812, 7.347], [4.602, 9.933, 1.693], [7.133, 7.36, 14.376], [11.152, 10.52, 3.039], [9.317, 11.105, 8.874], [12.325, 1.74, 5.057], [12.346, 4.167, 9.131], [0.685, 2.105, 10.353], [8.787, 7.456, 2.949], [0.298, 13.56, 12.506], [7.627, 10.091, 4.53], [4.779, 7.542, 2.871], [8.58, 1.123, 4.399], [14.203, 9.955, 12.494], [12.151, 5.525, 12.735], [9.506, 4.175, 6.606], [3.153, 1.126, 13.118], [4.776, 0.16, 4.723], [6.295, 10.759, 13.113], [2.444, 12.01, 3.772], [10.333, 14.291, 10.529], [6.051, 6.943, 7.9], [13.37, 13.365, 9.041], [2.398, 7.848, 8.503], [7.478, 2.584, 12.262], [5.581, 10.112, 9.055], [1.149, 3.623, 14.487], [6.923, 12.837, 2.138], [10.516, 7.708, 10.647], [0.513, 12.334, 5.517], [4.334, 4.968, 14.133], [1.157, 8.587, 4.741], [6.168, 2.998, 6.704], [10.936, 13.713, 2.114], [1.191, 5.728, 2.667], [2.241, 11.157, 10.791], [6.168, 0.153, 9.71], [12.92, 9.66, 7.322]], "Te": [[6.553, 0.861, 2.516], [3.875, 2.814, 5.115], [9.634, 8.882, 12.787], [4.863, 11.819, 10.93], [3.752, 9.712, 7.239], [13.139, 4.233, 4.731], [9.193, 13.111, 0.217], [6.891, 0.394, 6.563], [11.179, 1.647, 2.64], [6.414, 4.904, 12.085], [0.352, 11.323, 8.06], [12.842, 2.206, 11.139], [5.121, 11.738, 4.186], [9.405, 2.7, 13.987], [13.84, 7.201, 3.471], [2.946, 13.879, 7.038], [10.526, 5.925, 1.392], [4.708, 2.454, 9.191], [13.069, 8.322, 10.422], [8.699, 12.215, 11.117], [14.422, 0.247, 5.847], [1.912, 6.345, 0.267], [13.376, 10.497, 4.716], [5.013, 12.419, 0.239], [9.562, 8.516, 8.415], [7.974, 9.54, 1.507], [10.243, 5.059, 10.875], [13.398, 8.967, 0.225], [2.165, 8.482, 11.053], [10.644, 1.821, 7.103], [7.767, 4.822, 8.506], [13.181, 12.572, 1.494], [0.644, 3.187, 2.949], [2.371, 3.483, 11.888], [6.274, 8.052, 10.378], [14.052, 5.728, 10.883], [1.881, 10.02, 2.161], [9.878, 12.634, 4.199], [14.532, 0.959, 14.146], [0.692, 3.074, 7.936], [4.731, 8.629, 13.81], [2.492, 14.202, 2.416], [11.434, 5.861, 6.722], [1.771, 11.617, 13.465], [3.684, 2.606, 0.707], [0.183, 7.371, 7.201], [10.115, 8.763, 4.86], [8.082, 3.857, 4.463], [2.993, 6.385, 4.47], [3.734, 5.636, 8.364], [12.787, 4.136, 0.152], [10.693, 0.348, 13.243], [6.681, 7.5, 4.762], [5.855, 0.562, 12.536], [1.621, 14.268, 10.324], [6.002, 5.54, 1.583], [7.198, 11.316, 7.335], [11.148, 12.377, 7.597], [12.73, 12.321, 11.622], [8.508, 1.698, 9.967]]}}, "structure_relaxed_by_dft": {"cubic_cell_side_angstrom": 14.664, "positions_angstrom": {"Ge": [[11.584, 7.518, 13.962], [14.51, 0.341, 2.218], [3.05, 1.723, 7.376], [4.662, 10.113, 1.704], [7.057, 7.499, 14.388], [11.203, 10.573, 3.014], [9.306, 11.048, 8.856], [12.298, 1.862, 5.076], [12.43, 4.175, 9.101], [0.699, 2.095, 10.399], [8.715, 7.504, 2.928], [0.255, 13.505, 12.623], [7.667, 10.205, 4.729], [4.807, 7.662, 2.906], [8.544, 1.09, 4.384], [14.331, 9.975, 12.348], [12.272, 5.471, 12.715], [9.451, 4.21, 6.676], [3.148, 1.042, 13.217], [4.756, 0.141, 4.663], [6.162, 10.8, 12.975], [2.439, 12.102, 3.865], [10.31, 14.28, 10.495], [6.132, 6.967, 7.993], [13.39, 13.38, 9.145], [2.434, 7.775, 8.558], [7.531, 2.464, 12.229], [5.549, 10.149, 9.127], [1.187, 3.696, 14.614], [7.037, 12.905, 2.093], [10.509, 7.664, 10.61], [0.525, 12.501, 5.582], [4.451, 5.072, 14.217], [1.117, 8.717, 4.928], [6.186, 2.994, 6.753], [10.97, 13.817, 2.121], [1.184, 5.873, 2.789], [1.947, 10.818, 10.981], [6.194, 14.617, 9.76], [12.813, 9.813, 7.34]], "Te": [[6.574, 0.851, 2.458], [3.903, 2.817, 5.147], [9.666, 8.86, 12.754], [4.589, 11.846, 10.924], [3.754, 9.653, 7.276], [13.1, 4.391, 4.779], [9.333, 13.097, 0.159], [6.861, 0.338, 6.486], [11.208, 1.719, 2.618], [6.404, 4.791, 12.145], [0.328, 11.361, 8.056], [12.916, 2.262, 11.18], [5.162, 11.867, 4.13], [9.533, 2.635, 13.889], [13.877, 7.407, 3.511], [3.006, 13.83, 6.994], [10.708, 5.993, 1.279], [4.765, 2.292, 9.265], [13.071, 8.3, 10.372], [8.597, 12.242, 11.05], [14.399, 0.352, 5.947], [1.951, 6.365, 0.369], [13.342, 10.668, 4.774], [5.08, 12.5, 0.218], [9.604, 8.47, 8.331], [7.792, 9.598, 1.46], [10.312, 5.018, 10.874], [13.475, 9.112, 0.047], [2.463, 8.194, 11.171], [10.653, 1.861, 7.166], [7.795, 4.868, 8.677], [13.234, 12.68, 1.533], [0.637, 3.325, 2.946], [2.388, 3.402, 11.959], [6.458, 8.15, 10.464], [14.168, 5.753, 10.856], [1.978, 10.102, 2.255], [9.819, 12.699, 4.153], [0.02, 0.946, 14.208], [0.836, 3.081, 7.981], [4.593, 8.742, 13.957], [2.478, 14.294, 2.5], [11.388, 5.911, 6.727], [1.765, 11.635, 13.637], [3.809, 2.673, 0.635], [0.206, 7.359, 7.246], [10.089, 8.885, 4.837], [8.086, 3.819, 4.482], [3.009, 6.546, 4.555], [3.842, 5.591, 8.411], [12.97, 4.223, 0.237], [10.793, 0.255, 13.207], [6.681, 7.612, 4.849], [5.968, 0.409, 12.582], [1.552, 14.288, 10.422], [6.079, 5.644, 1.637], [7.181, 11.398, 7.338], [11.229, 12.308, 7.653], [12.738, 12.218, 11.635], [8.51, 1.597, 9.893]]}}, "run_times": ["melt and quench on a learned NEP in LAMMPS, and an anneal on PET-MAD-S 1.6, 6 runs (100 atoms): 1,169 to 1,546 s each on 4 vCPUs (AMD EPYC).", "r²SCAN+rVV10 relaxation in VASP, 6 runs (100 atoms): 440 to 2,478 s each on 16 vCPUs (AMD EPYC, Intel Xeon).", "r²SCAN response to a field in VASP, with no result, 3 runs: 59 to 77 s each on 16 vCPUs (Intel Xeon).", "r²SCAN+rVV10 elastic constants in VASP, 6 runs (100 atoms): 859 to 1,202 s each on 16 vCPUs (Intel Xeon).", "HSE06 levels in VASP, 4 runs (100 atoms): 180 to 220 s each on 16 vCPUs (AMD EPYC, Intel Xeon).", "r²SCAN optical spectrum in VASP, 4 runs (100 atoms): 360 to 454 s each on 16 vCPUs (Intel Xeon).", "r²SCAN response to a field in VASP (100 atoms): 2,493 s on 16 vCPUs (Intel Xeon).", "r²SCAN+rVV10 force constants in VASP (100 atoms): 424 s on 16 vCPUs (Intel Xeon)."]}